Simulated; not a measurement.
{"formula": "Ca3Pt2Al2", "space_group": "Pbcm", "property": "orbital make-up of the electronic states", "method": {"name": "r²SCAN, with Löwdin's projections of the states", "program": "our DFT code", "known_error": "In our tests on 61 crystals, our DFT code and VASP agreed within 0.05 eV on a centre and 1 point on a share nine times in ten, but another choice of orbitals often changes a share by 10 to 60% of itself, and typically moves a centre by 0.1 eV, or by 0.3 for an early metal's d and 0.7 for a metal's p."}, "notes": ["Our DFT code projects the states on free atoms' orbitals, made orthogonal by Löwdin's method, and our own script averages over energy, so counts and shares are approximate.", "A shell's centre is the mean energy of the middle 80% of its filled states, over all its element's atoms, and its marks are the means around their 10% and 90% points. Its count includes its share of the bonds, so a formally empty shell has one too.", "Energies are from the Fermi level, and states are counted down to −12 eV, or −17 for Al 3p. A shell may have gaps between its marks, so its centre is a mean and needn't be a level. Weight in a distant band can pull a mark far out, and the centre too.", "Densities of states are of both spins, and are converged to about 5%, except beside narrow peaks and in dips. Those at the Fermi level are averaged over about 0.1 eV, so beside a steep edge they take in its tail.", "The rest of the states lies in shells that aren't named, such as most elements' outer s, or in no orbital, as between the atoms. Most metals' empty p shells aren't projected on, so their neighbours' counts and shares take in part of that weight.", "The empty d shell of Ca is projected on for the shares, and not for the counts.", "The d shell of Ca is wide enough to take in part of the neighbours' states, so its weight at the Fermi level can be too high.", "These states are calculated without spin–orbit coupling, which would split Pt 5d."], "values": {"filled_shells": {"Pt 5d": {"electrons_per_atom": 9.3, "centre_eV": -3.47, "lower_mark_eV": -4.6, "upper_mark_eV": -2.6}, "Al 3p": {"electrons_per_atom": 2.8, "centre_eV": -2.2, "lower_mark_eV": -4.9, "upper_mark_eV": -0.3}}, "states_at_the_fermi_level_per_eV_per_atom": 0.42, "mean_states_per_eV_per_atom_in_ranges_from_the_fermi_level": {"−1.5 to 0 eV": 0.43, "−0.3 to 0 eV": 0.52, "0 to 0.3 eV": 0.38, "0 to 1.5 eV": 0.59}, "shares_at_the_fermi_level_percent": {"Al 3p": 47, "Ca 3d": 27, "Pt 5d": 10, "the rest": 16}, "states_at_the_fermi_level_per_eV_per_atom_of_its_element": {"Ca 3d": 0.26, "Pt 5d": 0.15, "Al 3p": 0.69}}, "structure": {"cell": {"a": 5.899, "b": 7.9, "c": 13.789}, "sites": [["Ca", "4d", 0.129, 0.2361, 0.25], ["Ca", "8e", 0.3579, 0.6063, 0.5973], ["Pt", "8e", 0.1401, 0.5282, 0.0929], ["Al", "4c", 0.1018, 0.25, 0], ["Al", "4d", 0.3453, 0.584, 0.25]], "relaxed_in": "r²SCAN", "starting_structure": "a calculated one from the Alexandria database"}, "ground_state": {"method": "r²SCAN", "program": "our DFT code", "energy_above_hull_meV_per_atom": 1, "magnetic_order": "none"}, "notes_on_the_results": {"notes": ["Within 1.5 eV of the Fermi level the density of states, per eV and atom and averaged over about 0.1 eV, is highest (0.87) at +1.25 eV. Within 1.5 eV of the Fermi level it is lowest (0.31) at −1.35 eV."]}, "run_times": {"this_property": ["Our DFT code, r²SCAN single point with density of states, 2 runs (28 atoms, 90 k-points, 495-point k-mesh for the density of states): 56 s to 3.2 min each on 16 vCPUs.", "Of these, the runs added for the analysis of the shells (methods run: r²SCAN) used 51 vCPU-minutes.", "Of these, the runs added for the analysis of the Fermi level (methods run: r²SCAN) used 15 vCPU-minutes.", "A calculation may also rest on runs that weren't added for it."]}}